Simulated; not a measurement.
{"formula": "GeO", "space_group": "Imm2", "property": "relaxed structure and formation energy", "method": {"name": "r²SCAN+rVV10", "program": "dft", "known_error": "On layered crystals in our tests, it missed measured formation enthalpies by 0.08 eV per atom and volumes by 1.9% on average. Its competing phases and elements may have used any of our builds. Put on one zero, their energies agreed within 0.13 meV per atom in nine of ten, but about one magnetic run in fifty ended in another state."}, "notes": ["A learned potential took the relaxation's first steps, and DFT finished it. No distortion of lower symmetry was looked for, except any that an order of spins or orbitals brings, so the crystal may be unstable against one.", "The hull is built from a list of measured and predicted phases of these elements, in the same method. Most of those were relaxed by a learned potential and then loosely by DFT, which in a few left the potential's cell as it was.", "The formation energy is relative to diamond Ge and O₂ molecules.", "The gap in r²SCAN+rVV10 is typically 20 to 30% too narrow, by our tests."], "caution": "Some of these results are doubtful; see the notes after them.", "structure": {"cell": {"a": 2.956, "b": 12.973, "c": 4.137}, "sites": [["Ge", "4d", 0, 0.1606, 0], ["O", "4d", 0, 0.2887, 0.244]], "relaxed_in": "r²SCAN+rVV10", "before_relaxation": {"source": "a calculated one from the Alexandria database", "space_group": "Imm2", "cell": {"a": 3.005, "b": 13.402, "c": 4.62}, "sites": [["Ge", "4d", 0, 0.1661, 0], ["O", "4d", 0, 0.2764, 0.2816]]}}, "values": {"formation_energy_eV_per_atom": -1.162, "energy_above_hull_meV_per_atom": 265, "cohesive_energy_eV_per_atom": 4.62, "band_gap_eV": 2.59, "gap_is_direct": false, "least_direct_gap_eV": 2.77, "density_g_per_cm3": 3.71, "volume_Å3_per_atom": 19.83, "magnetic_order": "none", "dimensions_of_bonding": 2, "is_polar": true, "nearest_neighbours_Å": {"Ge–O": 1.93}, "neighbours": {"Ge": "3 O (2 at 1.93 and 1 at 1.94 Å) [GeO₃ trigonal pyramid]", "O": "3 Ge (2 at 1.93 and 1 at 1.94 Å)"}, "shortest_distances_of_other_pairs_Å": {"Ge–Ge": 2.96}, "lowest_mixture_of_other_formulas": [{"formula": "GeO2", "space_group": "P4_2/mnm", "share_of_atoms": 0.75, "formation_energy_eV_per_atom": -1.903, "structure_is_from": "the Materials Project"}, {"formula": "Ge", "share_of_atoms": 0.25}], "energy_above_that_mixture_meV_per_atom": 265}, "measured": ["Measured on GeO (phase not stated): formation enthalpy -262 kJ/mol (298 K).", "Measured on GeO (phase not stated): formation enthalpy -248.9 kJ/mol (anhydrous black form).", "Measured on GeO (phase not stated): formation enthalpy -261.9 kJ/mol (298.15 K, brown form)."], "notes_on_the_results": {"notes": ["In a separate calculation of its elastic constants at 0 K, a strain lowered the structure's energy, so it came out mechanically unstable. These values are for it undistorted.", "Through its 3 O, Ge shares corners with 6 Ge (Ge–O–Ge 100 to 125°).", "The strongest bonds, judged by their lengths, form layers, and the shortest contact between those is Ge–Ge at 4.17 Å.", "Another structure of this formula, one built by analogy with a form of PbO, in space group Pca2_1, lies 95 meV per atom below the crystal. That structure has a formation energy of −1.257 eV per atom and 15.8 Å³ per atom, and is listed with 8 atoms in its primitive cell. On its own mesh of k-points, that structure's gap is 2.2 eV in r²SCAN+rVV10.", "No moments survive from a start with parallel spins.", "The band gap is indirect, from a point near k = (0.28, 0, 0) to a point near k = (0.47, 0.04, 0.01). The least direct gap lies at a point near k = (0.44, 0, 0). Here k is in the reciprocal axes of the conventional cell."]}, "run_times": {"relaxation_and_ground_state": ["The learned potential PET-MAD, first guess at the structure, which DFT may not use (4 atoms): 10 s on 4 vCPUs (Intel Xeon).", "r²SCAN+rVV10 single point (4 atoms, 120 k-points, spin-polarised): 7 s on 4 vCPUs (AMD EPYC).", "r²SCAN+rVV10 relaxation, 2 runs (4 atoms): 13 s (560 k-points, 2 steps) and 14 s (120 k-points, 8 steps) on 4 vCPUs (AMD EPYC).", "r²SCAN+rVV10 single point with band energies, 3 runs (4 atoms, 120 k-points): from 5 s (bands at 15 k-points) to 10 s (bands at 143 k-points) on 4 vCPUs (AMD EPYC), summing to 21 s.", "Together these used 4.3 vCPU-minutes."]}}